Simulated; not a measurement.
{"formula": "MgAl2O4", "space_group": "Pnma", "property": "point defect", "of": {"defect": "Cl on O's site", "site": ["O", "4c", 0.2992, 0.25, 0.8315]}, "method": {"name": "r²SCAN supercell at one k-point, searched from several starting structures in PBEsol, corrected for its size, and set against HSE06's band edges", "program": "VASP 6.6.1, with our DFT code for the band edges and the permittivity, and pydefect 0.10.1 for the correction", "known_error": "Twenty donors' levels were 0.15 eV from measured ones on average, but the seven deeper than 0.1 eV were 0.4 off and the worst 1.4; formation energies were 0.5 eV off for Schottky and Frenkel pairs, nearly all in halides, and a like calculation of neutral oxygen vacancies was 0.8 eV off."}, "notes": ["The remaining notes are on the crystal's structure and ground state.", "The measured crystal that matches it was made under high pressure, and may be only metastable at normal pressure.", "A real form can lie above another if it is made at high pressure or temperature. DFT can also misrank two forms, as r²SCAN puts rutile above anatase, and hcp Co above bcc.", "The gap in r²SCAN is typically 20 to 30% too narrow, by our tests."], "caution": "Some of these results are doubtful; see the notes after them.", "values": {"host_band_gap_eV": 7.13, "stable_charges": [1, 0], "further_charges_may_be_stable": true, "transition_levels": [{"charges": "+1/0", "above_valence_band_eV": null, "below_conduction_band_eV": null}], "formation_energy_with_fermi_level_at_valence_band_top_eV": {"+1": -1.07, "0": null, "-1": 13.85}, "formation_energy_with_fermi_level_in_mid_gap_eV": 2.5, "growth_for_these_energies": {"favours_the_defect": "most", "chemical_potentials_from_elements_at_0_K_eV": {"Cl": -3.03, "O": -5.51}, "in_equilibrium_with": ["the phases into which the crystal would decompose, in its place", "elemental Al", "solid MgO from the Materials Project", "solid Mg₃Al₁₄O₂₄ from the Materials Project", "solid MgCl₂ from the Materials Project"]}}, "structure": {"cell": {"a": 8.661, "b": 2.784, "c": 9.932}, "sites": [["Mg", "4c", 0.2451, 0.25, 0.1524], ["Al", "4c", 0.0585, 0.25, 0.3834], ["Al", "4c", 0.0868, 0.25, 0.8967], ["O", "4c", 0.0883, 0.25, 0.5706], ["O", "4c", 0.2992, 0.25, 0.8315], ["O", "4c", 0.3799, 0.25, 0.5292], ["O", "4c", 0.4638, 0.25, 0.2838]], "relaxed_in": "r²SCAN", "starting_structure": "a measured one from the Crystallography Open Database"}, "ground_state": {"method": "r²SCAN", "program": "our DFT code", "energy_above_hull_meV_per_atom": 90, "magnetic_order": "none"}, "notes_on_the_results": {"notes": ["Charges from +1 to −1 were calculated, in a supercell of 112 atoms whose images lie 10.3 Å apart. There, at one mean-value k-point, away from Γ, VASP relaxed 13 defect structures with PBEsol, and then, with r²SCAN, the best at each charge that the defect held. A relaxation stops, often at its first step in the second functional, once it is predicted to gain under 4 meV more in the first or 8 meV in the second, and that gain is counted. One that runs out of steps may have up to 50 meV left. The size correction (after Kumagai and Oba) uses a static permittivity of 12 to 20 by axis. Of three sites it is on the one that is lowest at a charge of +1, by 0.50 and 1.01 eV in PBEsol. Its other charges were started only there, and on another site its levels may differ. Of the four sites that O has, only three were calculated.", "Aligned by the mean electrostatic potential, HSE06's valence-band top lies 0.88 eV below r²SCAN's, and its conduction-band bottom 0.03 eV above r²SCAN's, whose gap is 6.23 eV with the supercell's settings. Unless it is said below, a deep level stays put while those edges move, so its depth changes by that edge's shift.", "The level (+1/0) isn't settled: at a charge of 0, the search for a trapped electron found only one that has at most a quarter of its orbital on any one atom, and whose depth this method can't give. It isn't known whether the defect can turn negative.", "At a charge of +1, it has 3 Al at 2.24 Å and 2 Mg at 2.43 Å, where O had 3 Al at 1.94 Å and 2 Mg at 2.29 Å.", "At a charge of −1 it or the atoms near it can rearrange, but the best such structure that was found misses being stable by 0.68 eV where it comes nearest: it has 3 Al at 2.25 Å and 2 Mg at 2.44 to 2.58 Å, where O had 3 Al at 1.94 Å and 2 Mg at 2.29 Å, and one Al atom has moved 0.8 Å off its site.", "These energies put the crystal 49 meV per atom above its competing phases of other formulas, so it is taken as level with them, which narrows the chemical potentials' range or fixes them.", "At a charge of −1 the extra electrons spread widely from each of the search's usual starting structures that settled in PBEsol, whose conduction band lies too low. So four distorted starting structures were relaxed again at a k-point where that band lies 0.95 eV higher. The lowest structure that kept those electrons localised was relaxed in r²SCAN at the usual k-point, and kept them there too.", "These further numbers aren't settled. At a charge of 0 the search for a trapped electron found one that is bound by 0.05 eV, but only 23% of it lies on its leading atom. The distortion that traps the electron costs 1.55 eV, so that its light would peak at 5.53 eV.", "These numbers aren't settled, and are only for information. With the Fermi level at the valence-band top, the formation energy came out at 6.04 eV or less at a charge of 0. A bound isn't a run's energy, but that of the next charge with a weakly bound carrier added.", "Cl₂ and O₂ are taken as no richer than at 1000 K and 1 bar, and all else is at 0 K. With the Fermi level less than 1.07 eV above the valence-band top its energy is below zero, so it would form until it had pushed the Fermi level back.", "Only the nearest neighbours are listed, so longer bonds may be left out. HSE06 often makes so wide a gap too narrow, by a few tenths of an eV or, in the widest, by over 2 eV, so levels may lie further from one edge or both than is given, and one just inside the true gap may be missed. The edges' error also passes into the formation energies of charged states, and of those with a shallow or localised carrier.", "The remaining notes are on the crystal's structure and ground state.", "The crystal lies 90 meV per atom above another structure of this formula, a measured one (COD 9005807) in space group Fd-3m."]}, "run_times": {"this_property": ["Our DFT code, r²SCAN single point (28 atoms, 40 k-points): 9 s on 4 vCPUs (AMD EPYC).", "Our DFT code, HSE06 single point (28 atoms, 24 k-points): 32 s on 16 vCPUs (AMD EPYC).", "Our DFT code, r²SCAN single point with band energies (28 atoms, 108 k-points, bands at 4 k-points): 39 s on 4 vCPUs (Intel Xeon).", "Our DFT code, r²SCAN DFPT Γ-point phonons, permittivity and Born charges with their ground state (28 atoms, 40 k-points, further k-points of its own for the field's response): 45 s on 16 vCPUs (AMD EPYC).", "pydefect, finite-size charge corrections, 19 runs: 2 to 4 s each on 4 vCPUs, summing to 46 s.", "Its runs, timed or not, include those on the perfect crystal, and any on an element, but not those behind its hull of competing phases."]}}